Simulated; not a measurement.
{"formula": "LaZnAsO", "space_group": "P4/nmm", "property": "spin–orbit splittings at the band edges", "method": {"name": "r²SCAN with spin–orbit coupling", "program": "dft", "known_error": "In our tests on 11 semiconductors with no atom heavier than tellurium, r²SCAN's split-off energies were typically 5% under the measured ones (in Carrier and Wei, arXiv:cond-mat/0403409), while its gaps are usually too narrow, and its spin splittings have had only one test against measurement (Sakano et al., arXiv:1205.3005)."}, "notes": ["The bands, and so the gap, were made self-consistent with spin–orbit coupling, with no atom moved.", "The crystal has an inversion, which with time reversal keeps every level twofold, so no band's spins are split."], "caution": "Some of these results are doubtful; see the notes after them.", "structure": {"origin_choice": 2, "cell": {"a": 4.09, "c": 9.109}, "sites": [["La", "2c", 0.25, 0.25, 0.3662], ["Zn", "2a", 0.75, 0.25, 0], ["As", "2c", 0.25, 0.25, 0.8314], ["O", "2b", 0.75, 0.25, 0.5]], "relaxed_in": "r²SCAN", "starting_structure": "a calculated one from the Materials Project"}, "values": {"r²SCAN_gap_without_the_coupling_eV": 0.88, "r²SCAN_gap_with_the_coupling_eV": 0.78, "valence_top_at": "Γ", "conduction_bottom_at": "Γ", "valence_spin_splitting_meV": 0, "valence_spin_splitting_coefficient_α_eV_Å": 0, "conduction_spin_splitting_meV": 0, "conduction_spin_splitting_coefficient_α_eV_Å": 0}, "measured": ["Measured: band gap 1.5 eV (tetragonal ZrCuSiAs-type, quoted from earlier work).", "Measured: optical gap 1.5 eV (direct allowed; weak absorption tail below 3 eV, assigned with bulk data and calculations, optical absorption)."], "ground_state": {"method": "r²SCAN", "program": "dft", "energy_above_hull_meV_per_atom": 0, "magnetic_order": "none"}, "notes_on_the_results": {"notes": ["Without the coupling, the valence edge at Γ has three levels within 417 meV. With it, the second pair of levels there lies 161 meV lower than the first, and the third 566 meV lower. The closest fit to one threefold level has a split-off energy of 292 meV. That doesn't count as a value, since levels so far apart may be unrelated, and fit by chance.", "Without the coupling, the conduction edge isn't a threefold level that lies clear of the other bands, so it gets no split-off energy.", "The remaining notes are on the crystal's structure and ground state.", "At its size, the gap in r²SCAN is typically 20 to 40% too narrow, by our tests, and can be under half the real one."]}, "run_times": {"this_property": ["r²SCAN+SOC single point with band energies (8 atoms, 100 k-points, with a search for the band edges): 29 s on 16 vCPUs (AMD EPYC)."]}}